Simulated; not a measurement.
{"formula": "Ti2FePd9", "space_group": "P4/mmm", "property": "plasma frequency and Fermi velocity", "method": {"name": "r²SCAN", "program": "The DFT code and BoltzTraP2 26.3.1", "known_error": "In our tests on 28 metals, its plasma frequencies missed the measured ones by 13% in the median and were mostly too high, most of all in the magnets Fe and FeSn, at 1.7 and 2.6 times the measured."}, "notes": ["BoltzTraP2 interpolated the bands from 1865 irreducible k-points. The sums over the Fermi surface are at 300 K, without spin–orbit coupling, averaged over magnetic domains. The plasma frequency is Drude's, unscreened. All electrons are taken to have one mean free path λ, which isn't calculated. Correlations that make electrons heavier are left out.", "These are the figures of the magnetic order that is given, and can change much with that order.", "The remaining notes are on the crystal's structure and ground state.", "r²SCAN can give a metal moments that are too large, or that the real one lacks, and can choose the wrong order."], "structure": {"cell": {"a": 3.882, "c": 11.663}, "sites": [["Ti", "2g", 0, 0, 0.3292], ["Fe", "1a", 0, 0, 0], ["Pd", "1c", 0.5, 0.5, 0], ["Pd", "2e", 0, 0.5, 0.5], ["Pd", "2h", 0.5, 0.5, 0.334], ["Pd", "4i", 0, 0.5, 0.1678]], "relaxed_in": "r²SCAN", "starting_structure": "a calculated one from the Alexandria database"}, "values": {"plasma_frequency_eV": 2.35, "rms_fermi_velocity_1e5_m_per_s": 3.43, "resistivity_times_mean_free_path_1e-16_ohm_m2": 35.7, "lowest_plasma_frequency_eV": 2.3, "highest_plasma_frequency_eV": 2.46, "resistivity_times_mean_free_path_along_best_axis_1e-16_ohm_m2": 35.6, "resistivity_times_mean_free_path_along_worst_axis_1e-16_ohm_m2": 35.8}, "ground_state": {"method": "r²SCAN", "program": "dft", "energy_above_hull_meV_per_atom": 0, "magnetic_order": "antiferromagnetic"}, "notes_on_the_results": {"notes": ["The plasma frequency is 2.30 eV in the ab plane and 2.46 along c, with a root mean square of 2.35. On their own k-mesh, these sums have 0.26 states per eV and atom at the Fermi level.", "The resistivity times λ is 35.8 × 10⁻¹⁶ Ω m² in the ab plane and 35.6 along c, with a harmonic mean of 35.7."]}, "run_times": {"this_property": ["r²SCAN single point with band energies, 25 runs (24 atoms, 320 k-points, spin-polarised): from 47 s (bands at 49 k-points) to 2.4 min (bands at 207 k-points) on 16 vCPUs (AMD EPYC), summing to 50 min.", "BoltzTraP2, band interpolation and Boltzmann transport, 5 runs (24 atoms, 24 bands): from 7 s (113 irreducible k-points) to 30 s (1,865 irreducible k-points) on 4 vCPUs (AMD EPYC), summing to 63 s.", "Together these used 13 vCPU-hours."]}}